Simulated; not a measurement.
{"formula": "MoCoNi2", "space_group": "I-4m2", "property": "plasma frequency and Fermi velocity", "method": {"name": "r²SCAN", "program": "The DFT code and BoltzTraP2 26.3.1", "known_error": "In our tests on 28 metals, its plasma frequencies missed the measured ones by 13% in the median and were mostly too high, most of all in the magnets Fe and FeSn, at 1.7 and 2.6 times the measured."}, "notes": ["BoltzTraP2 interpolated the bands from 216 irreducible k-points. The sums over the Fermi surface are at 300 K, without spin–orbit coupling. The plasma frequency is Drude's, unscreened. All electrons are taken to have one mean free path λ, which isn't calculated. Correlations that make electrons heavier are left out.", "These are the figures of the magnetic order that is given, and can change much with that order.", "The remaining notes are on the crystal's structure and ground state.", "r²SCAN puts the magnetic metals Cr, Fe and Co too low in energy beside many of their compounds, so one that has been made can seem unstable, most of all where that element is among its competing phases.", "r²SCAN can give a metal moments that are too large, or that the real one lacks, and can choose the wrong order."], "structure": {"cell": {"a": 3.605, "c": 7.152}, "sites": [["Mo", "2a", 0, 0, 0], ["Co", "2c", 0, 0.5, 0.25], ["Ni", "2b", 0, 0, 0.5], ["Ni", "2d", 0, 0.5, 0.75]], "relaxed_in": "r²SCAN", "starting_structure": "a calculated one from the Alexandria database"}, "values": {"plasma_frequency_eV": 3.9, "rms_fermi_velocity_1e5_m_per_s": 3.24, "resistivity_times_mean_free_path_1e-16_ohm_m2": 11.5, "lowest_plasma_frequency_eV": 2.75, "highest_plasma_frequency_eV": 4.36, "resistivity_times_mean_free_path_along_best_axis_1e-16_ohm_m2": 9.55, "resistivity_times_mean_free_path_along_worst_axis_1e-16_ohm_m2": 19.7}, "ground_state": {"method": "r²SCAN", "program": "dft", "energy_above_hull_meV_per_atom": 71, "magnetic_order": "antiferromagnetic"}, "notes_on_the_results": {"notes": ["The plasma frequency is 4.36 eV in the ab plane and 2.75 along c, with a root mean square of 3.90. On their own k-mesh, these sums have 0.64 states per eV and atom at the Fermi level.", "The resistivity times λ is 9.55 × 10⁻¹⁶ Ω m² in the ab plane and 19.7 along c, with a harmonic mean of 11.5."]}, "run_times": {"this_property": ["r²SCAN single point with band energies, 3 runs (8 atoms, 968 k-points, spin-polarised): from 11 s (bands at 90 k-points) to 34 s (bands at 320 k-points) on 16 vCPUs (AMD EPYC), summing to 73 s.", "BoltzTraP2, band interpolation and Boltzmann transport, 2 runs (8 atoms): 5 s (14 bands, 90 irreducible k-points) and 5 s (16 bands, 216 irreducible k-points) on 4 vCPUs (Intel Xeon).", "Together these used 20 vCPU-minutes."]}}